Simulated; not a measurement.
{"formula": "NaNiFeF6", "space_group": "P-31c", "property": "Bader charges", "method": {"name": "r²SCAN+U (U = 2.4 eV on Ni and 2.5 eV on Fe), with Bader's analysis of the density", "program": "our DFT code", "known_error": "In our tests on over 100 crystals, our DFT code's and VASP's mean charges of an element differed by 0.01 e in the median, and by about 0.3 e at most, in perchlorates, where our DFT code's match a calculation with all the electrons."}, "notes": ["A Bader charge is not an oxidation state: in a salt it's usually smaller, and in an alloy it also counts how the atoms share the space.", "Our own script averages the atoms' charges, and gives any maximum of the density on a bond between two like atoms of a non-metal or metalloid to those atoms.", "The remaining notes are on the crystal's structure and ground state.", "In our tests on five chlorides and bromides, the gap in r²SCAN with a U was up to 1.5 eV too narrow. We have tested no fluoride, whose gap may be several eV too narrow.", "r²SCAN+U can choose the wrong magnetic order, or give one to a crystal that really has none."], "caution": "The crystal's structure or ground state is in some doubt; see the notes after the results.", "values": {"mean_charges_e": {"Na": 0.92, "Ni": 1.49, "Fe": 2.14, "F": -0.76}, "mean_basin_volumes_Å3": {"Na": 8.4, "Ni": 8.9, "Fe": 7.2, "F": 14.8}}, "structure": {"cell": {"a": 5.208, "c": 9.674}, "sites": [["Na", "2b", 0, 0, 0], ["Ni", "2c", "1/3", "2/3", 0.25], ["Fe", "2d", "2/3", "1/3", 0.25], ["F", "12i", 0.0092, 0.365, 0.6403]], "relaxed_in": "r²SCAN+U (U = 2.4 eV on Ni and 2.5 eV on Fe)", "starting_structure": "a calculated one from the Alexandria database"}, "ground_state": {"method": "r²SCAN+U", "program": "our DFT code", "energy_above_hull_meV_per_atom": 14, "magnetic_order": "antiferromagnetic", "kind_of_order_is_decided_in_this_method": false}, "notes_on_the_results": {"notes": ["The remaining notes are on the crystal's structure and ground state.", "The magnetic order is undecided, since the lowest states are too close to rank with confidence."]}, "run_times": {"this_property": ["Our DFT code, r²SCAN+U single point with Bader charges (18 atoms, 196 k-points, spin-polarised): 45 s on 16 vCPUs (Intel Xeon)."]}}